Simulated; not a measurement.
{"formula": "Zr8NiCu3", "space_group": "P4/mmm", "property": "relaxed structure and formation energy", "method": {"name": "r²SCAN", "program": "dft", "known_error": "On alloys and other crystals with few anions or none in our tests, it missed measured formation enthalpies by 0.05 eV per atom and volumes by 1.5% on average. Its competing phases and elements may have used any of our builds. Put on one zero, their energies agreed within 0.13 meV per atom in nine of ten, but about one magnetic run in fifty ended in another state."}, "notes": ["A learned potential took the relaxation's first steps, and DFT finished it. No distortion of lower symmetry was looked for, except any that an order of spins or orbitals brings, so the crystal may be unstable against one.", "The hull is built from a list of measured and predicted phases of these elements, in the same method. Most of those were relaxed by a learned potential and then loosely by DFT, which in a few left the potential's cell as it was.", "In our tests the cohesive energies of 22 transition metals missed by 0.4 eV per atom on average, and a compound carries its elements' errors in proportion.", "The states at the Fermi level are averaged over about 0.1 eV.", "A label such as Zr1 counts that element's sites, in the structure's order.", "The formation energy is relative to ω-Zr (lower in r²SCAN than its usual form), ferromagnetic fcc Ni and fcc Cu.", "Our list of phases has no other structure of this formula, so none was compared."], "values": {"formation_energy_eV_per_atom": -0.157, "energy_above_hull_meV_per_atom": 15, "cohesive_energy_eV_per_atom": 5.31, "band_gap_eV": 0.0, "states_at_fermi_level_per_eV_per_atom": 0.52, "unenhanced_sommerfeld_coefficient_mJ_per_K2_per_mol_of_atoms": 1.24, "density_g_per_cm3": 7.09, "volume_Å3_per_atom": 19.1, "magnetic_order": "none", "dimensions_of_bonding": 3, "is_polar": false, "nearest_neighbours_Å": {"Zr–Ni": 2.79, "Zr–Cu": 2.85}, "neighbours": {"Zr1, Zr2 and Zr4": "4 Cu at 2.85 to 2.86 Å and 9 Zr at 3.12 to 3.45 Å", "Zr3": "4 Ni at 2.79 Å and 9 Zr (4 at 3.12 and 5 at 3.22 Å)", "Ni": "8 Zr at 2.79 Å and 4 Ni at 3.22 Å", "Cu1 and Cu2": "8 Zr at 2.85 to 2.86 Å and 4 Cu at 3.22 Å [distorted cuboctahedron]"}, "lowest_mixture_of_other_formulas": [{"formula": "Zr2Cu", "space_group": "I4/mmm", "share_of_atoms": 0.75, "formation_energy_eV_per_atom": -0.128, "structure_is_from": "the Materials Project"}, {"formula": "Zr2Ni", "space_group": "I4/mcm", "share_of_atoms": 0.25, "formation_energy_eV_per_atom": -0.305, "structure_is_from": "the Materials Project"}], "energy_above_that_mixture_meV_per_atom": 15}, "structure": {"cell": {"a": 3.218, "c": 22.134}, "sites": [["Zr", "2g", 0, 0, 0.1691], ["Zr", "2g", 0, 0, 0.3252], ["Zr", "2h", 0.5, 0.5, 0.0728], ["Zr", "2h", 0.5, 0.5, 0.4222], ["Ni", "1a", 0, 0, 0], ["Cu", "1b", 0, 0, 0.5], ["Cu", "2h", 0.5, 0.5, 0.2467]], "relaxed_in": "r²SCAN", "before_relaxation": {"source": "a guess, made by putting other elements into another crystal's structure, and relaxing or resizing it with learned potentials", "space_group": "P4/mmm", "cell": {"a": 3.199, "c": 22.542}, "sites": [["Zr", "2g", 0, 0, 0.1693], ["Zr", "2g", 0, 0, 0.3251], ["Zr", "2h", 0.5, 0.5, 0.072], ["Zr", "2h", 0.5, 0.5, 0.4222], ["Ni", "1a", 0, 0, 0], ["Cu", "1b", 0, 0, 0.5], ["Cu", "2h", 0.5, 0.5, 0.2474]]}}, "notes_on_the_results": {"notes": ["The relaxed crystal is itself among the listed phases, one built by analogy with a form of Ti₈NiCu₃.", "No lower state came from starting with parallel or opposed spins. The first, coarse run had moments, which died in the relaxation."]}, "run_times": {"relaxation_and_ground_state": ["The learned potential PET-OMat, first guess at the structure, which DFT may not use (12 atoms): 8 s on 4 vCPUs (AMD EPYC).", "r²SCAN single point, 9 runs (12 atoms): from 13 s (144 k-points, light settings) to 30 s (484 k-points) on 4 vCPUs (AMD EPYC), summing to 3.0 min.", "r²SCAN single point, 4 runs (24 atoms, spin-polarised, light settings): from 9 s (81 k-points) to 31 s (98 k-points) on 16 vCPUs (AMD EPYC), summing to 90 s.", "r²SCAN relaxation, 2 runs (12 atoms, 162 k-points, spin-polarised, 5 steps): 12 to 20 s each on 16 vCPUs (AMD EPYC).", "r²SCAN single point with band energies (12 atoms, 196 k-points, bands at 120 k-points): 10 s on 16 vCPUs (AMD EPYC).", "Together these used 48 vCPU-minutes."]}}